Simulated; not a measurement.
{"title": "SiCl₃CH₃(g) → SiCl₂CH₃* + Cl*, at two neighbouring atoms of a step's edge (bare C and bare C) on otherwise H-covered 4H-SiC(0001) with bilayer steps", "sort": "dissociative adsorption", "process": "epitaxy on 4H-SiC from the vapour, or its doping, pretreatment or contamination", "equation": "SiCl₃CH₃(g) → SiCl₂CH₃* + Cl*", "surface": "H-covered 4H-SiC(0001) with bilayer steps: the face that ends in Si, with a strip of the top bilayer, four zigzag chains wide, that runs along ⟨11-20⟩ and repeats every eight. The slab is two atomic layers thinner between the strips. The site is at the edge that ends in atoms with one dangling bond each. At the other edge, a top atom of Si is bonded to the lower terrace, and one of C bears two H. The terraces are far narrower than an off-axis wafer's, and only one of the polytype's two sorts of bilayer is on top. Each dangling bond bears H, except at the reacting site. The site is two neighbouring atoms of a step's edge (C and C), which are bare. What it costs to uncover a site isn't counted. In the equation, * marks a group on the surface.", "molecules": ["methyltrichlorosilane"], "series": [{"series": "dissociative adsorption, as the face changes (reaction: SiCl₃CH₃(g) → SiCl₂CH₃* + Cl*; crystal: 4H-SiC; cover of the other sites: H)", "what_changes": "the face", "here": "(0001) with bilayer steps, at two neighbouring atoms of a step's edge (bare C and bare C)"}, {"series": "dissociative adsorption, as the reaction changes (crystal: 4H-SiC; face: (0001) with bilayer steps; cover of the other sites: H; at two neighbouring atoms of a step's edge (bare C and bare C))", "what_changes": "the reaction", "here": "SiCl₃CH₃(g) → SiCl₂CH₃* + Cl*"}, {"series": "dissociative adsorption, as the site changes (reaction: SiCl₃CH₃(g) → SiCl₂CH₃* + Cl*; crystal: 4H-SiC; face: (0001) with bilayer steps; cover of the other sites: H)", "what_changes": "the site", "here": "at two neighbouring atoms of a step's edge (bare C and bare C)"}], "method": {"slab": "The slab has 6 atomic layers, and was built at the bulk's r²SCAN+rVV10 lattice constants. Its lowest two layers are held, as is the underside's ending of H. The top's reconstruction and cover were chosen, and weren't tested against others. For this record DFT relaxed all but the 96 held atoms of the slab's 222 (Si₈₀C₈₀H₆₂), in a periodic cell of 12.30 by 21.30 Å at 90° (2.62 nm²) that is 25 Å high.", "dft": "Plane-wave PAW DFT in our DFT code, with a cutoff of 510 eV (around which the plane waves fade out), the single k-point (0.25, 0.25), Gaussian smearing of 0.02 eV and a dipole correction. Each gas is one molecule in a box, at the same cutoff. Structures were converged on r²SCAN+rVV10's own forces, to 0.03 eV/Å unless a doubt says otherwise, by our optimiser, in which a learned potential only chooses the next point. Each energy is then a single point with a search for lower electronic states, magnetic ones included. The values in HSE06-D3(BJ), rev-vdW-DF2 and RPBE are such single points on r²SCAN+rVV10's structures, and not those methods' own minima or saddles. RPBE has no dispersion term, so can put a state that dispersion binds, as it does a large adsorbed molecule, far too high.", "search": "Paths were searched with the potential PET-MAD (PET-MAD-S 1.6, learned from r²SCAN without spin), with D3(BJ) added. From 2 choices of reacting atoms it relaxed 96 poses with the bonds half made, tried to climb from 2 of them to saddles, and drove the bonds from 10 other starts, and found 11 paths, repeats included. One of the lowest paths was then tried in DFT. Each saddle has a negative curvature in DFT, and was followed down on both sides. A lower path, or another reaction altogether, may exist. Any barrier between the gas and the path's start wasn't searched for in DFT.", "zero_point_terms": "They are harmonic, from the vibrations of 18 atoms at and around the reacting bonds, with all the others held. Each is for r²SCAN+rVV10's own states, and needn't suit a method whose value is between others.", "warnings": "The optimiser's points go through the program's interface for dynamics, which can warn of a trajectory's energy whenever the search jumps to an unrelated structure. A real change of electronic state at a given structure shows against its single point, and is then listed as a doubt."}, "known_errors": ["This sort of step missed our check against measurements. Against 3 measured activation energies of hydrides' and HCl's sticking on Si(001) and Ge(001), with zero-point terms added and the lowest of our mechanisms for each, r²SCAN+rVV10 was off by 0.33 eV on average (98% of their mean size), and too low in each. On the same structures the error was 0.26 eV (77%) in HSE06-D3(BJ), 0.21 eV (62%) in rev-vdW-DF2, 0.19 eV (57%) in RPBE. An apparent activation energy of sticking is only a rough measure of the saddle's energy from the gas.", "In 94 random steps of this kind, a second search with two to four times the tries found a path more than 0.1 eV lower, or one with no barrier, in 6, where barriers averaged 1.0 eV. Six slower ones hadn't ended, and neither search can find a mechanism that wasn't among its routes.", "On our structures, mostly of non-metals, VASP's single points repeated 133 of r²SCAN+rVV10's barriers to 0.008 eV on average (1% of their mean size), and 159 reaction energies to 0.012 eV (1%). A finer k-mesh moved such values by under 0.01 eV on average (under 1%), and by 0.17 eV at most.", "Energies are electronic ones, extrapolated to no smearing, with no zero-point, thermal or entropy terms and no spin–orbit coupling. They hold for this slab and coverage, and the slab's size wasn't varied for this case."], "doubts": ["Some of these results are doubtful; see the notes after them."], "reacting_bonds": {"site_and_mechanism": "SiCl₂CH₃ goes to a surface C atom and Cl to the other", "bonds_to_form": ["Si223–C31", "Cl228–C30"], "bonds_to_break": ["Si223–Cl228"]}, "outcome": "Two saddles were found on the path.", "values": [{"quantity": "barrier", "definition": "The energy of saddle 2 less that of the adsorbed complex. It's the path's largest rise from a minimum to a later saddle. The path itself starts 0.04 eV above the latter, and no barrier between those two was calculated. In HSE06-D3(BJ), another of the path's saddles or minima gives a larger value, which is the one given.", "eV": {"r²SCAN+rVV10": 1.47, "HSE06-D3(BJ)": 1.27, "rev-vdW-DF2": 1.09, "RPBE": 1.77}, "agreement": "The slab's 3 methods with dispersion span 0.38 eV, or 26% of r²SCAN+rVV10's value.", "zero_point_term_to_add_eV": {"r²SCAN+rVV10": 0.02}}, {"quantity": "saddle's energy from the gas", "definition": "The energy of saddle 2 less that of the reactants apart. It's negative where the saddle lies below the gas's level. In HSE06-D3(BJ), another of the path's saddles or minima gives a larger value, which is the one given.", "eV": {"r²SCAN+rVV10": 1.08, "HSE06-D3(BJ)": 0.71, "rev-vdW-DF2": 0.69, "RPBE": 2.01}, "agreement": "The slab's 3 methods with dispersion agree on the sign, and span 0.39 eV, or 36% of r²SCAN+rVV10's value. RPBE, without dispersion, has the same sign as r²SCAN+rVV10.", "zero_point_term_to_add_eV": {"r²SCAN+rVV10": 0.03}}, {"quantity": "reverse barrier", "definition": "The energy of saddle 2 less that of the path's end. It's the largest such rise on the way back from the path's end. In HSE06-D3(BJ), another of the path's saddles or minima gives a larger value, which is the one given.", "eV": {"r²SCAN+rVV10": 2.05, "HSE06-D3(BJ)": 2.26, "rev-vdW-DF2": 1.96, "RPBE": 1.66}, "agreement": "The slab's 3 methods with dispersion span 0.30 eV, or 15% of r²SCAN+rVV10's value.", "zero_point_term_to_add_eV": {"r²SCAN+rVV10": -0.05}}, {"quantity": "largest rise", "definition": "Each method's own largest rise from one state to a later one, between the reactants and the products, among the states that it calculated. In r²SCAN+rVV10 it's from the adsorbed complex to saddle 2.", "eV": {"r²SCAN+rVV10": 1.47, "HSE06-D3(BJ)": 1.27, "rev-vdW-DF2": 1.09, "RPBE": 2.01}, "agreement": "The slab's 3 methods with dispersion span 0.38 eV, or 26% of r²SCAN+rVV10's value.", "zero_point_term_to_add_eV": {"r²SCAN+rVV10": 0.02}}, {"quantity": "adsorption energy", "definition": "The energy of the adsorbed complex less that of the reactants apart. It's negative where the gas binds, before it reacts. Only places near the reacting sites were searched.", "eV": {"r²SCAN+rVV10": -0.4, "HSE06-D3(BJ)": -0.57, "rev-vdW-DF2": -0.4, "RPBE": 0.24}, "agreement": "The slab's 3 methods with dispersion agree on the sign, and span 0.17 eV, or 42% of r²SCAN+rVV10's value. RPBE, without dispersion, has the opposite sign to r²SCAN+rVV10.", "zero_point_term_to_add_eV": {"r²SCAN+rVV10": 0.01}}, {"quantity": "reaction energy", "definition": "The energy of the path's end less that of the reactants apart. It's negative where the step releases energy. The product is the minimum in which this path ends, and may not be the lowest.", "eV": {"r²SCAN+rVV10": -0.97, "HSE06-D3(BJ)": -1.55, "rev-vdW-DF2": -1.27, "RPBE": 0.35}, "agreement": "The slab's 3 methods with dispersion agree on the sign, and span 0.58 eV, or 60% of r²SCAN+rVV10's value. RPBE, without dispersion, has the opposite sign to r²SCAN+rVV10.", "zero_point_term_to_add_eV": {"r²SCAN+rVV10": 0.08}}], "rate_constants": {"about": "log₁₀ of rates in s⁻¹ over one saddle at one site, by harmonic transition-state theory. Each takes its method's energies, and r²SCAN+rVV10's quantum vibrations of the atoms that the zero-point terms cover, with those under 50 cm⁻¹ raised to that. The spread is that of the methods with dispersion. It isn't the whole error, since tunnelling, other paths, anharmonic motion and the other atoms' entropy are left out. None is given where a barrier is too low for the theory, or from a molecule that the method binds by under 3kT. They haven't been checked against measurements, and aren't rates of growth or etching.", "tables": [{"of": "From the gas over saddle 2. It's for a free site and an ideal gas at 1 Torr, and holds while adsorbed molecules mostly desorb again. None is given where they would mostly fill the site. In HSE06-D3(BJ) another saddle or minimum gives a larger rise, so there the step is probably slower.", "rates": [{"celsius": 1100, "log10_per_second": {"r²SCAN+rVV10": -3.9, "HSE06-D3(BJ)": -2.4, "rev-vdW-DF2": -2.5, "RPBE": -7.3}, "spread_in_decades": 1.5}, {"celsius": 1350, "log10_per_second": {"r²SCAN+rVV10": -3.2, "HSE06-D3(BJ)": -1.9, "rev-vdW-DF2": -2.0, "RPBE": -6.1}, "spread_in_decades": 1.3}, {"celsius": 1600, "log10_per_second": {"r²SCAN+rVV10": -2.6, "HSE06-D3(BJ)": -1.5, "rev-vdW-DF2": -1.6, "RPBE": -5.1}, "spread_in_decades": 1.1}]}, {"of": "From the adsorbed complex over saddle 2. The molecule can desorb instead, so this doesn't rank gases by how readily they react. In HSE06-D3(BJ) another saddle or minimum gives a larger rise, so there the step is probably slower.", "rates": [{"celsius": 1100, "log10_per_second": {"r²SCAN+rVV10": 5.5, "HSE06-D3(BJ)": 6.4, "rev-vdW-DF2": 6.9, "RPBE": null}, "spread_in_decades": 1.4}, {"celsius": 1350, "log10_per_second": {"r²SCAN+rVV10": null, "HSE06-D3(BJ)": 7.1, "rev-vdW-DF2": null, "RPBE": null}}, {"celsius": 1600, "log10_per_second": {"r²SCAN+rVV10": null, "HSE06-D3(BJ)": 7.6, "rev-vdW-DF2": null, "RPBE": null}}]}, {"of": "Backwards from the path's end over saddle 2. In HSE06-D3(BJ) another saddle or minimum gives a larger rise, so there the step is probably slower.", "rates": [{"celsius": 1100, "log10_per_second": {"r²SCAN+rVV10": 6.2, "HSE06-D3(BJ)": 5.6, "rev-vdW-DF2": 6.5, "RPBE": 7.6}, "spread_in_decades": 0.9}, {"celsius": 1350, "log10_per_second": {"r²SCAN+rVV10": 7.3, "HSE06-D3(BJ)": 6.8, "rev-vdW-DF2": 7.6, "RPBE": 8.6}, "spread_in_decades": 0.8}, {"celsius": 1600, "log10_per_second": {"r²SCAN+rVV10": 8.2, "HSE06-D3(BJ)": 7.7, "rev-vdW-DF2": 8.4, "RPBE": 9.3}, "spread_in_decades": 0.7}]}]}, "notes": ["The first search's path had its top at +1.08 eV from the reactants apart in r²SCAN+rVV10, and a saddle at which none of the step's bonds was clearly changing. So the search was repeated from another seed. That gave a path whose saddles and end reach +1.08 eV, and whose last energy, with any further reactions, is -0.97 eV. It was less sound or not clearly better, so this record gives the first. The first's last energy is -0.97 eV.", "rev-vdW-DF2's values are less sure, since the program warned of the adsorbed complex (changed order)."], "states": {"about": "All of these are r²SCAN+rVV10's, unless a key names another method. An atom's number is its place in the cell, and a bonded neighbour is any atom within about 1.3 times the sum of the covalent radii, which at a saddle can be a mere contact. Energies count from the surface before the step, with any arriving gas far away. An imaginary wavenumber is from DFT's curvature along a direction that the optimiser's model gave, so its size is a lower limit. Stiff vibrations are the harmonic ones above 1300 cm⁻¹, of the atoms around the reacting bonds alone. Bader's charges are left out where their basins were doubtful, and on a slab with covalent bonds between like atoms, where their signs can mislead. Löwdin's are on another scale, and are too positive by the electrons that their orbitals miss, as their mean shows. Atoms' moments are Hirshfeld's. A slab's gap and edges are those of the whole thin slab at its k-points, surface states and underside included, so they aren't the material's own. Those points omit Γ, so they can overstate even the slab's gap, and serve only to compare states. Where a molecule has no bound empty level, its LUMO is a state of its box. The dipole is the whole cell's, and is positive where its positive end is on top.", "in_order": [{"state": "the surface before the step", "is": "a minimum", "stiff_vibrations_per_cm": [2179, 2180, 2191], "bonded_neighbours_Å": {"C30": "Si15 1.84, Si14 1.85, Si46 1.85", "C31": "Si15 1.84, Si16 1.85, Si47 1.85"}, "loewdin_charges_e": {"C30": -0.78, "C31": -0.78, "mean of all atoms": 0.04}, "moments_muB": {"cell": 2.0, "C31": 0.61, "C30": 0.61, "Si15": 0.11}, "gap_eV": {"r²SCAN+rVV10": 1.62, "HSE06-D3(BJ)": 2.3}, "band_edges_from_the_vacuum_eV": {"r²SCAN+rVV10": {"highest_filled": -5.94, "lowest_empty": -4.33}, "HSE06-D3(BJ)": {"highest_filled": -6.32, "lowest_empty": -4.02}}, "dipole_e_Å": -2.42}, {"state": "the arriving gas", "is": "a molecule of SiCH₃Cl₃", "lengths_Å": {"Si223–Cl228": 2.04}, "stiff_vibrations_per_cm": [1442, 1444, 3042, 3129, 3130], "bonded_neighbours_Å": {"Si223": "C224 1.84, Cl228 2.04, Cl230 2.04, Cl229 2.04", "Cl228": "Si223 2.04"}, "loewdin_charges_e": {"Si223": 1.22, "Cl228": -0.23, "mean of all atoms": 0.05}, "homo_lumo_gap_eV": {"r²SCAN+rVV10": 7.47, "HSE06-D3(BJ)": 8.01}}, {"state": "the adsorbed complex", "is": "a minimum off the path, the lowest that was found with the gas whole, which may lie at another site", "energy_eV": -0.4, "lengths_Å": {"Si223–Cl228": 2.05, "Cl228–C31": 3.45, "H226–C30": 2.8}, "stiff_vibrations_per_cm": [1433, 1437, 2172, 2180, 2187, 3026, 3111, 3121], "bonded_neighbours_Å": {"C30": "Si15 1.84, Si14 1.85, Si46 1.85", "C31": "Si15 1.84, Si16 1.85, Si47 1.85", "Si223": "C224 1.84, Cl229 2.04, Cl230 2.04, Cl228 2.05", "H226": "C224 1.09", "Cl228": "Si223 2.05"}, "loewdin_charges_e": {"C30": -0.78, "C31": -0.78, "Si223": 1.21, "H226": 0.21, "Cl228": -0.23, "mean of all atoms": 0.04}, "moments_muB": {"cell": 2.0, "C31": 0.61, "C30": 0.6}, "gap_eV": {"r²SCAN+rVV10": 1.58, "HSE06-D3(BJ)": 2.26}, "dipole_e_Å": -2.5}, {"state": "the path's start", "is": "a minimum", "energy_eV": -0.36, "lengths_Å": {"Si223–C31": 4.76, "Cl228–C30": 3.48, "Si223–Cl228": 2.05}}, {"state": "saddle 1", "is": "a saddle", "energy_eV": 0.98, "lengths_Å": {"Si223–C31": 4.13, "Cl228–C30": 2.22, "Si223–Cl228": 2.15}, "angles_deg": {"Cl228–Si223–C31": 67, "Si223–Cl228–C30": 128}, "imaginary_wavenumber_per_cm": 128, "stiff_vibrations_per_cm": [1422, 1443, 2128, 2173, 2199, 2883, 3070, 3126], "bonded_neighbours_Å": {"C30": "Si14 1.89, Si15 1.90, Si46 1.92, Cl228 2.22", "C31": "Si15 1.79, Si47 1.81, Si16 1.81", "Si223": "C224 1.82, Cl229 2.02, Cl230 2.03, Cl228 2.15", "Cl228": "Si223 2.15, C30 2.22"}, "loewdin_charges_e": {"C30": -0.6, "C31": -1.1, "Si223": 1.2, "Cl228": -0.01, "mean of all atoms": 0.04}, "gap_eV": {"r²SCAN+rVV10": 0.28, "HSE06-D3(BJ)": 0.95}, "dipole_e_Å": -2.12}, {"state": "intermediate 1", "is": "a minimum", "energy_eV": 0.94, "lengths_Å": {"Si223–C31": 4.08, "Cl228–C30": 1.95, "Si223–Cl228": 2.21}}, {"state": "saddle 2", "is": "a saddle", "energy_eV": 1.08, "lengths_Å": {"Si223–C31": 3.35, "Cl228–C30": 1.87, "Si223–Cl228": 2.29}, "angles_deg": {"Cl228–Si223–C31": 74, "Si223–Cl228–C30": 123}, "imaginary_wavenumber_per_cm": 57, "stiff_vibrations_per_cm": [1408, 1433, 2137, 2191, 2212, 3016, 3130, 3181], "bonded_neighbours_Å": {"C30": "Cl228 1.87, Si14 1.90, Si15 1.92, Si46 1.93", "C31": "Si15 1.80, Si16 1.83, Si47 1.84", "Si223": "C224 1.83, Cl229 2.02, Cl230 2.06, Cl228 2.29", "Cl228": "C30 1.87, Si223 2.29"}, "loewdin_charges_e": {"C30": -0.7, "C31": -1.07, "Si223": 1.15, "Cl228": 0.2, "mean of all atoms": 0.04}, "gap_eV": {"r²SCAN+rVV10": 1.9, "HSE06-D3(BJ)": 2.52}, "dipole_e_Å": -2.19}, {"state": "the path's end", "is": "a minimum", "energy_eV": -0.97, "lengths_Å": {"Si223–C31": 1.97, "Cl228–C30": 1.83, "Si223–Cl228": 3.5}, "stiff_vibrations_per_cm": [1458, 1462, 2190, 2206, 2277, 3032, 3111, 3138], "bonded_neighbours_Å": {"C30": "Cl228 1.83, Si14 1.88, Si15 1.88, Si46 1.90", "C31": "Si16 1.92, Si15 1.92, Si223 1.97, Si47 2.01", "Si223": "C224 1.88, C31 1.97, Cl230 2.07, Cl229 2.07", "Cl228": "C30 1.83"}, "loewdin_charges_e": {"C30": -0.72, "C31": -0.95, "Si223": 1.11, "Cl228": -0.02, "mean of all atoms": 0.04}, "gap_eV": {"r²SCAN+rVV10": 3.33, "HSE06-D3(BJ)": 3.96}, "dipole_e_Å": -2.63}]}, "structures": {"about": "Positions in Å of the reacting groups and the atoms that hold them, with the vacuum along +z. The slab is periodic in its plane, so two bonded atoms may be printed a cell apart. The minima and saddles are r²SCAN+rVV10's.", "the path's start": "Si14 3.06 8.78 12.76; Si15 6.15 8.79 12.77; Si16 9.24 8.78 12.76; C30 4.61 9.50 12.06; C31 7.69 9.51 12.06; Si46 4.61 9.75 10.23; Si47 7.69 9.75 10.23; Si223 6.13 12.36 15.53; C224 7.63 12.43 14.47; H225 7.57 13.28 13.79; H226 8.52 12.53 15.09; H227 7.71 11.51 13.88; Cl228 4.46 12.09 14.38; Cl229 6.24 10.83 16.86; Cl230 5.90 14.11 16.57", "saddle 1": "Si14 3.03 8.70 12.78; Si15 6.28 8.77 12.75; Si16 9.18 8.81 12.74; C30 4.62 9.45 12.11; C31 7.70 9.65 12.12; Si46 4.62 9.78 10.22; Si47 7.69 9.74 10.31; Si223 5.75 11.97 14.92; C224 7.46 12.18 14.36; H225 7.57 13.12 13.82; H226 8.13 12.17 15.23; H227 7.72 11.35 13.67; Cl228 4.47 11.31 13.31; Cl229 5.49 10.67 16.44; Cl230 4.81 13.72 15.35", "saddle 2": "Si14 3.04 8.71 12.78; Si15 6.24 8.69 12.74; Si16 9.17 8.82 12.76; C30 4.63 9.55 12.15; C31 7.65 9.65 12.16; Si46 4.62 9.77 10.23; Si47 7.68 9.75 10.33; Si223 6.41 11.81 14.41; C224 8.05 12.52 14.01; H225 7.98 13.21 13.17; H226 8.33 13.08 14.91; H227 8.78 11.74 13.79; Cl228 4.62 11.13 13.15; Cl229 6.49 10.56 15.99; Cl230 5.23 13.42 14.92", "the path's end": "Si14 3.06 8.70 12.76; Si15 6.16 8.71 12.80; Si16 9.27 8.71 12.77; C30 4.61 9.56 12.14; C31 7.71 9.75 12.36; Si46 4.61 9.76 10.25; Si47 7.69 9.80 10.34; Si223 8.00 11.09 13.76; C224 9.74 11.53 14.31; H225 10.28 12.17 13.60; H226 9.56 12.13 15.21; H227 10.36 10.68 14.60; Cl228 4.56 11.09 13.15; Cl229 7.25 10.35 15.55; Cl230 7.20 13.00 13.71"}, "notes_on_the_results": {"doubts": ["The total spin changes between the path's start and saddle 1. The crossing between the spin states wasn't calculated, and may lie higher or slow the step.", "At saddle 2 none of the step's own bonds is clearly forming or breaking: each is either well beyond a bond's length or little changed by the unstable mode, in which Si223 moves most. So it's either a very loose saddle or that of another motion on the way, such as a group's turning. Values that rest on it are this path's, and a better path may lie lower."]}, "run_times": ["relaxations with the learned potential PET-MAD and D3(BJ) (222 atoms): 36 s on 8 vCPUs (Intel Xeon).", "r²SCAN+rVV10 relaxation in our DFT code, with the learned potential PET-MAD choosing the steps, 11 runs (222 to 230 atoms): 98 to 793 s each on 16 vCPUs (AMD EPYC, Intel Xeon).", "r²SCAN+rVV10 single point in our DFT code, with a search for lower electronic states, 19 runs (222 to 230 atoms): 173 to 766 s each on 16 vCPUs (AMD EPYC, Intel Xeon).", "search for the step's paths with the learned potential PET-MAD and D3(BJ), 2 runs (230 atoms): 2,862 to 4,628 s each on 16 vCPUs (Intel Xeon).", "r²SCAN+rVV10 relaxation of a molecule in our DFT code, with the learned potential PET-MAD choosing the steps (8 atoms): 47 s on 8 vCPUs (Intel Xeon).", "r²SCAN+rVV10 single point of a molecule in our DFT code, with a search for lower electronic states (8 atoms): 38 s on 8 vCPUs (Intel Xeon).", "r²SCAN+rVV10 search for saddles and their ends in our DFT code, with the learned potential PET-MAD choosing the steps, 2 runs (230 atoms): 5,445 to 8,836 s each on 16 vCPUs (Intel Xeon).", "rev-vdW-DF2 single point of a molecule in our DFT code, with a search for lower electronic states (8 atoms): 15 s on 8 vCPUs (AMD EPYC).", "RPBE single point of a molecule in our DFT code, with a search for lower electronic states (8 atoms): 8 s on 8 vCPUs (AMD EPYC).", "HSE06-D3(BJ) single point of a molecule in our DFT code, with a search for lower electronic states (8 atoms): 18 s on 8 vCPUs (AMD EPYC).", "rev-vdW-DF2 single point in our DFT code, with a search for lower electronic states (222 atoms): 198 s on 16 vCPUs (AMD EPYC).", "RPBE single point in our DFT code, with a search for lower electronic states (222 atoms): 199 s on 16 vCPUs (AMD EPYC).", "HSE06-D3(BJ) single point in our DFT code, with a search for lower electronic states (222 atoms): 25 s on one H200.", "rev-vdW-DF2 single points on 4 structures in our DFT code, with a search for lower electronic states (230 atoms): 1,011 s on 16 vCPUs (Intel Xeon).", "RPBE single points on 4 structures in our DFT code, with a search for lower electronic states (230 atoms): 837 s on 16 vCPUs (AMD EPYC).", "HSE06-D3(BJ) single points on 4 structures in our DFT code, with a search for lower electronic states (230 atoms): 109 s on one H200.", "r²SCAN+rVV10 force constants by finite differences in our DFT code, 7 runs (222 to 230 atoms): 1,467 to 11,332 s each on 16 vCPUs (AMD EPYC, Intel Xeon).", "r²SCAN+rVV10 force constants by finite differences in our DFT code (8 atoms): 116 s on 8 vCPUs (AMD EPYC).", "ωB97M-V single point of a molecule in our DFT code, with a search for lower electronic states (8 atoms): 179 s on 8 vCPUs (AMD EPYC 9755).", "ωB97M-V single point in our DFT code, with a search for lower electronic states (222 atoms): 89 s on one H200.", "rev-vdW-DF2 single points on 3 structures in our DFT code, with a search for lower electronic states (230 atoms): 1,296 s on 16 vCPUs (AMD EPYC 9755).", "RPBE single points on 3 structures in our DFT code, with a search for lower electronic states (230 atoms): 479 s on 16 vCPUs (AMD EPYC).", "HSE06-D3(BJ) single points on 3 structures in our DFT code, with a search for lower electronic states (230 atoms): 4,656 s on 16 vCPUs (Intel Xeon).", "a run of our DFT code that needed more memory (230 atoms): 1,661 s on 16 vCPUs (AMD EPYC).", "ωB97M-V single points on 3 structures in our DFT code, with a search for lower electronic states (230 atoms): 11,383 s on 32 vCPUs (Intel Xeon)."]}